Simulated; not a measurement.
{"subject": "SiGe with Se on 1.56% of the Ge sites (3.7×10²⁰ cm⁻³)", "series": ["Dopants on 1.56% of the Ge sites of SiGe (3.7×10²⁰ cm⁻³)", "Se on Ge in SiGe"], "host": {"name": "SiGe", "space_group": "F-43m", "conventional_vectors_ang": {"a": [5.547, 0.0, 0.0], "b": [0.0, 5.547, 0.0], "c": [0.0, 0.0, 5.547]}, "about": "Its lattice was relaxed beforehand in our DFT code, with r²SCAN. It's an ordered model of an alloy whose real crystals are usually disordered.", "conduction_edge_at": "0.83 of the way from Γ to X", "valence_edge_at": "Γ"}, "cell": {"about": "One neutral dopant in a periodic cell with the undoped lattice, so the dopants form an ordered array, all of them substitutional, with no pairs, clusters or compensating defects. It doesn't show whether so much can be dissolved, or how much of it would be active in a real sample. In particular, one neutral dopant can't form a negative DX centre by taking another's electron.", "formula": "Ge63Si64Se", "nearest_dopants_apart_ang": 15.7, "vectors_ang": [[0.0, 11.094, 11.094], [11.094, 0.0, 11.094], [11.094, 11.094, 0.0]]}, "structure": {"method": "r²SCAN in VASP 6.6.1 (our patched build), on a k-mesh of 3×3×3, through Γ, with our own optimiser. PBEsol first relaxed 6 starts with no symmetry in a cell of 64 atoms: the dopant on its site, with its neighbours moved out or in, with a bond broken in either of two ways, and shaken. r²SCAN then relaxed the lowest few there, each with the symmetry that it nearly had, and the best once more with no symmetry and a bond stretched. The lowest, and up to three others that might be lower at this concentration, were then relaxed in this cell. A form with less symmetry is taken only if it's lower by about 0.03 eV. In r²SCAN, a dopant whose valence differs from the replaced atom's began with a moment, and unless one is given lost it, or was lower without it. A hybrid's own relaxation, which wasn't run, might trap a carrier that this leaves free.", "known_error": "The search can miss a lower form for a dopant with two or more spare electrons. ", "site": "Ge site, beside 4 Si", "point_group": "-43m", "keeps_the_site's_symmetry": true, "dopant's_move_ang": 0.0, "bonds_ang": ["Si 2.557", "Si 2.557", "Si 2.557", "Si 2.557"], "the_replaced_atom's_bonds_ang": ["Si 2.402", "Si 2.402", "Si 2.402", "Si 2.402"], "atoms_near_the_dopant_ang": ["Se 0.000 0.000 0.000", "Si 1.476 -1.476 -1.476", "Si -1.476 1.476 -1.476", "Si -1.476 -1.476 1.476", "Si 1.476 1.476 1.476", "Ge 2.787 2.787 -0.015", "Ge -2.787 -2.787 -0.015", "Ge 2.787 -0.015 2.787", "Ge 0.015 -2.787 2.787", "Ge -2.787 -0.015 -2.787", "Ge 0.015 2.787 -2.787", "Ge -0.015 2.787 2.787", "Ge -2.787 0.015 2.787", "Ge -2.787 2.787 0.015", "Ge -0.015 -2.787 -2.787", "Ge 2.787 0.015 -2.787", "Ge 2.787 -2.787 0.015"]}, "lattice_strain": {"method": "r²SCAN in VASP 6.6.1 (our patched build): the doped cell's stress, less the undoped cell's and corrected for the plane waves' cutoff and the forces left on its atoms, over the host's stiffness. This is the strain that would free the cell, to first order, averaged over the dopant's orientations. It includes the free carriers' own effect. The bands below are at the undoped lattice, and the gap's further change is the undoped host's under this strain, in r²SCAN.", "known_error": "Against measured lattices, for 17 dopants in Si, Ge, diamond, GaAs, GaSb and two oxides, the median error in the strain over the dopants' density was 0.25 Å³, or 9%, with every sign right, which passed our check. In those oxides, Nb's in SrTiO₃ was 1% too large, and Sn's in In₂O₃ 37% too small. It has no layered host.", "mean_linear_strain_percent": 0.052, "linear_strain_over_the_dopants'_density_ang3": 1.41, "gap's_further_change_eV": 0.002}, "bands": {"method": "Each method is a self-consistent run in VASP 6.6.1 (our patched build) on the structure above, with a Gaussian smearing of 0.08 eV and no spin–orbit coupling. Our own script unfolds its orbitals by projecting them on the host's Bloch states. A doped cell's band edge is where most of the weight of the host's edge state has gone, so the dopant's own states may lie in the gap beyond it. Where the dopant splits degenerate states, an edge or valley is the mean of those that fold onto one k-point of the cell. Changes are from the same cell with no dopant, and an edge's own shift is against the mean potential at the cores of the host's atoms beyond the dopant's neighbours. A share on an atom is that of the weight within all the atoms' spheres. Carriers count as free where over half of their orbital (or 35%, if that gives a whole number of them) lies on the host's few states nearest the edge, or nearly all on its nearest dozen, and the edge itself holds some. Two filled orbitals that share one such state evenly count as one. The plane waves reach 330 eV, with the PAW files Ge_GW, Se_GW and Si_GW. Levels are from the doped cell's valence edge, and their ranges are over the k-points that were run. The dopant's own are the states with over a quarter of their weight on it, within the energies that were looked at. For these levels, an edge that isn't well defined is taken as the undoped cell's, aligned by the potential at the cores, or, in a cell with no free carriers or partly filled band, as its lowest empty level, if that is higher.", "known_error": "Which of a dopant's carriers are bound, and its own levels, weren't checked against measurements, and one dopant in a cell can't be a mixture of charge states. Mo on 6.25% of In₂O₃'s In sites has no free electrons here in HSE06, though measured Mo-doped films have 2 to 5×10²⁰ cm⁻³. In our tests on F in ZnO and Al in Si, a cutoff of 620 eV with finer grids moved the meta-GGAs' change of gap, Fermi level and mass by at most 1%. For Al in 54 atoms of Si, a finer k-mesh moved HSE06's by 3%, 1% and under 1%. The array's shape matters. For 147 dopants in two shapes of cell, scaled to one concentration, r²SCAN's change of gap differed by a median of 0.012 eV (28% of it), and for one in ten by over 0.04 eV, or more than its own size.", "HSE06, a screened hybrid": {"k_mesh": "2×2×2, through Γ", "spin": "It was run without spin.", "outcome": "The dopant mixes so strongly with the host's conduction band that its electrons are neither clearly free nor clearly bound, so they are given no number, Fermi level or mass.", "undoped_gap_eV": 1.092, "conduction_edge": {"note": "It isn't well defined, since the dopant spreads its weight over levels that lie well apart.", "split_between": [{"shift_eV": -0.276, "weight_percent": 38}, {"shift_eV": 0.039, "weight_percent": 36}, {"shift_eV": 0.184, "weight_percent": 25}]}, "valence_edge": {"shift_eV": -0.043, "weight_kept_percent": 98, "on_the_dopant_percent": 0.7}, "gap_between_the_cell's_filled_and_empty_bands_at_the_k_points_run_eV": 0.165, "next_valleys": [{"band": "conduction", "at": "L", "from_the_edge_when_undoped_eV": 0.427, "change_eV": null}], "conduction_band_at_the_level_that_one_electron_for_each_dopant_would_reach": {"slope_over_the_undoped_band's": 0.96, "at_each_pair_of_k_points": [0.97, 0.96], "with_only_the_seven_nearest_put_down_to_the_array": 0.92, "with_the_array's_own_slowing": 0.82, "weight_kept_percent": 73, "on_the_dopant_percent": 2.3, "mostly_in_its_shell": "s", "on_the_replaced_atom_when_undoped_percent": 0.8}, "impurity_bands_in_the_gap": [{"range_at_its_few_k_points_eV": [0.51, 0.95], "on_the_dopant_percent": 12, "on_its_neighbours_percent": 33, "can_hold_electrons": 2}], "energies_looked_at_eV": [-1.0, 3.0], "notes": ["Its k-mesh is too coarse to give a wide band's mean level or filling, and may part one such band into several entries."]}, "r²SCAN, a meta-GGA": {"k_mesh": "5×5×5, through Γ", "spin": "It was run without spin.", "outcome": "The dopant mixes so strongly with the host's conduction band that its electrons are neither clearly free nor clearly bound, so they are given no number, Fermi level or mass.", "undoped_gap_eV": 0.774, "conduction_edge": {"note": "It isn't well defined, since the dopant spreads its weight over levels that lie well apart.", "split_between": [{"shift_eV": -0.187, "weight_percent": 50}, {"shift_eV": 0.046, "weight_percent": 25}, {"shift_eV": 0.199, "weight_percent": 24}]}, "valence_edge": {"shift_eV": -0.044, "weight_kept_percent": 98, "on_the_dopant_percent": 0.7}, "gap_between_the_cell's_filled_and_empty_bands_at_the_k_points_run_eV": 0.006, "next_valleys": [{"band": "conduction", "at": "L", "from_the_edge_when_undoped_eV": 0.421, "change_eV": null}], "impurity_bands_in_the_gap": [{"mean_eV": 0.67, "range_eV": [0.32, 0.79], "filled_percent": 95, "on_the_dopant_percent": 13, "on_its_neighbours_percent": 34, "can_hold_electrons": 2}], "energies_looked_at_eV": [-1.0, 2.6]}, "TASK, a meta-GGA made for band gaps": {"k_mesh": "5×5×5, through Γ", "spin": "It was run without spin.", "outcome": "The dopant mixes so strongly with the host's conduction band that its electrons are neither clearly free nor clearly bound, so they are given no number, Fermi level or mass.", "undoped_gap_eV": 1.105, "conduction_edge": {"note": "It isn't well defined, since the dopant spreads its weight over levels that lie well apart.", "split_between": [{"shift_eV": -0.263, "weight_percent": 39}, {"shift_eV": 0.022, "weight_percent": 28}, {"shift_eV": 0.183, "weight_percent": 31}]}, "valence_edge": {"shift_eV": -0.048, "weight_kept_percent": 98, "on_the_dopant_percent": 0.8}, "gap_between_the_cell's_filled_and_empty_bands_at_the_k_points_run_eV": 0.074, "next_valleys": [{"band": "conduction", "at": "L", "from_the_edge_when_undoped_eV": 0.541, "change_eV": null}], "impurity_bands_in_the_gap": [{"mean_eV": 0.93, "range_eV": [0.57, 1.04], "filled_percent": 98, "on_the_dopant_percent": 14, "on_its_neighbours_percent": 37, "can_hold_electrons": 2}], "energies_looked_at_eV": [-1.1, 3.0]}, "LAK, a meta-GGA made for gaps and bonding": {"k_mesh": "5×5×5, through Γ", "spin": "It was run without spin.", "outcome": "The dopant mixes so strongly with the host's conduction band that its electrons are neither clearly free nor clearly bound, so they are given no number, Fermi level or mass.", "undoped_gap_eV": 1.111, "conduction_edge": {"note": "It isn't well defined, since the dopant spreads its weight over levels that lie well apart.", "split_between": [{"shift_eV": -0.238, "weight_percent": 38}, {"shift_eV": 0.022, "weight_percent": 32}, {"shift_eV": 0.168, "weight_percent": 29}]}, "valence_edge": {"shift_eV": -0.043, "weight_kept_percent": 98, "on_the_dopant_percent": 0.7}, "gap_between_the_cell's_filled_and_empty_bands_at_the_k_points_run_eV": 0.068, "next_valleys": [{"band": "conduction", "at": "L", "from_the_edge_when_undoped_eV": 0.451, "change_eV": null}], "impurity_bands_in_the_gap": [{"mean_eV": 0.95, "range_eV": [0.61, 1.05], "filled_percent": 97, "on_the_dopant_percent": 14, "on_its_neighbours_percent": 37, "can_hold_electrons": 2}], "energies_looked_at_eV": [-1.0, 2.9]}}, "run_times": ["PBEsol relaxation of a doped cell in VASP, 6 runs (64 atoms): 223 to 365 s each on 8 vCPUs (AMD EPYC, Intel Xeon).", "r²SCAN relaxation of a doped cell in VASP, 2 runs (64 atoms): 614 to 655 s each on 16 vCPUs (Intel Xeon).", "r²SCAN relaxation of a doped cell in VASP, 2 runs (64 to 128 atoms): 660 to 675 s each on 32 vCPUs (Intel Xeon).", "r²SCAN bands of the doped cell in VASP (128 atoms): 1,615 s on 32 vCPUs (AMD EPYC).", "r²SCAN stress of the doped cell in VASP (128 atoms): 1,964 s on 32 vCPUs (Intel Xeon).", "r²SCAN stress of the undoped cell in VASP (128 atoms): 1,662 s on 32 vCPUs (AMD EPYC).", "r²SCAN bands of the undoped cell in VASP (128 atoms): 1,457 s on 32 vCPUs (Intel Xeon).", "TASK bands of the doped cell in VASP (128 atoms): 1,403 s on 32 vCPUs (Intel Xeon).", "TASK bands of the undoped cell in VASP (128 atoms): 1,346 s on 32 vCPUs (AMD EPYC).", "LAK bands of the doped cell in VASP (128 atoms): 1,048 s on 32 vCPUs (AMD EPYC).", "LAK bands of the undoped cell in VASP (128 atoms): 1,704 s on 32 vCPUs (AMD EPYC).", "HSE06 bands of the doped cell in VASP (128 atoms): 7,506 s on 32 vCPUs (Intel Xeon).", "HSE06 bands of the undoped cell in VASP (128 atoms): 9,021 s on 32 vCPUs (Intel Xeon).", "HSE06 bands of the undoped cell with carriers in a uniform background in VASP (128 atoms): 10,440 s on 32 vCPUs (AMD EPYC)."]}